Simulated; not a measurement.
{"formula": "SrSn(PO4)2", "space_group": "P-3", "property": "spin–orbit splittings at the band edges", "method": {"name": "r²SCAN with spin–orbit coupling", "program": "dft", "known_error": "In our tests on 11 semiconductors with no atom heavier than tellurium, r²SCAN's split-off energies were typically 5% under the measured ones (in Carrier and Wei, arXiv:cond-mat/0403409), while its gaps are usually too narrow, and its spin splittings have had only one test against measurement (Sakano et al., arXiv:1205.3005)."}, "notes": ["The bands, and so the gap, were made self-consistent with spin–orbit coupling, with no atom moved.", "The crystal has an inversion, which with time reversal keeps every level twofold, so no band's spins are split.", "The remaining notes are on the crystal's structure and ground state.", "The gap in r²SCAN is typically 20 to 30% too narrow, by our tests."], "caution": "The crystal's structure or ground state is in some doubt; see the notes after the results.", "structure": {"cell": {"a": 4.87, "c": 7.466}, "sites": [["Sr", "1a", 0, 0, 0], ["Sn", "1b", 0, 0, 0.5], ["P", "2d", "1/3", "2/3", 0.2594], ["O", "2d", "1/3", "2/3", 0.0576], ["O", "6g", 0.0574, 0.3475, 0.3277]], "relaxed_in": "r²SCAN", "starting_structure": "a calculated one from the Alexandria database"}, "values": {"r²SCAN_gap_without_the_coupling_eV": 4.73, "r²SCAN_gap_with_the_coupling_eV": 4.72, "valence_top_at": "A", "conduction_bottom_at": "Γ", "valence_spin_splitting_meV": 0, "valence_spin_splitting_coefficient_α_eV_Å": 0, "conduction_spin_splitting_meV": 0, "conduction_spin_splitting_coefficient_α_eV_Å": 0}, "measured": ["Measured on SrSn(PO4)2 (phase not stated): optical gap 3.76 eV (UV absorption edge, UV-Vis absorption)."], "ground_state": {"method": "r²SCAN", "program": "dft", "energy_above_hull_meV_per_atom": 27, "magnetic_order": "none"}, "notes_on_the_results": {"notes": ["Without the coupling, neither edge is a threefold level that lies clear of the other bands, so no split-off energy is given.", "The remaining notes are on the crystal's structure and ground state.", "The crystal lies 27 meV per atom above another structure of this formula, a measured one (COD 7001617) in space group C2/c."]}, "run_times": {"this_property": ["r²SCAN+SOC single point with band energies (12 atoms, 75 k-points, with a search for the band edges over many further k-points): 8 s on 16 vCPUs (AMD EPYC)."]}}